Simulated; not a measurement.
{"formula": "TaRu7", "space_group": "P-6m2", "property": "dilute substitutional solute", "of": {"solute": "Pt"}, "method": {"name": "r²SCAN supercell, relaxed in a fixed cell and corrected for its strain", "program": "dft", "known_error": "In pure non-magnetic metals, plain r²SCAN missed 22 measured heats of solution by 0.13 eV on average and up to 0.5, 32 changes of volume by 0.6 Å³ and up to 3.8, with transition metals' the worst, and 18 bindings with a vacancy by 0.07 eV and up to 0.2, and all three heats at saturation were 0.3 to 0.7 eV too high; no compound was checked."}, "notes": ["One atom of Pt took the place of one of Ru or Ta in a supercell of 48 atoms that repeats every 9.5 Å, and the atoms were relaxed in the fixed cell. Each of four unlike sites was calculated.", "No site between the atoms was calculated. Each relaxation kept its starting symmetry, so a lower form with less would have been missed. Zero-point motion and the entropy of vibrations are left out.", "An element's sites are numbered in the order in which the structure lists them.", "The values leave out spin–orbit coupling."], "values": {"replaces": "Ru", "site": ["Ru", "3k", 0.8284, 0.1716, 0.5], "heat_of_solution_from_its_element_eV": -0.75, "chemical_potential_of_the_replaced_atom_for_that_heat_from_its_element_eV": 0.0, "heat_of_solution_at_saturation_eV": 0.18, "change_of_volume_Å3_per_solute_atom": 1.1}, "structure": {"cell": {"a": 5.467, "c": 4.331}, "sites": [["Ta", "1a", 0, 0, 0], ["Ru", "1d", "1/3", "2/3", 0.5], ["Ru", "3j", 0.4965, 0.5035, 0], ["Ru", "3k", 0.8284, 0.1716, 0.5]], "relaxed_in": "r²SCAN", "starting_structure": "an ordered model of a disordered alloy, made by putting other elements into a structure from the Materials Project or the Crystallography Open Database and relaxing it with the learned potential PET-OMat"}, "ground_state": {"method": "r²SCAN", "program": "dft", "energy_above_hull_meV_per_atom": 39, "magnetic_order": "none"}, "notes_on_the_results": {"notes": ["Its heat of solution on Ru3 is −0.75 eV, counted from fcc Pt (space group Fm-3m), so dissolving it gives off heat. That is for the growth of the host that favours the solute most, with a chemical potential, counted from the element at 0 K, of 0.00 eV for Ru, in equilibrium with solid Ta₃Ru₅ (structure by analogy). It would be −0.70 eV on Ru2, −0.61 eV on Ta and −0.27 eV on Ru1, in the growth that favours each. At saturation the heat on Ru3 is 0.18 eV, with chemical potentials, counted from the elements at 0 K, of −0.93 eV for Pt and 0.00 eV for Ru, in equilibrium with elemental Ru and solid TaRu₂Pt from Alexandria. That heat depends on how stable solid TaRu₂Pt really is, for which only a predicted structure was used. The higher that is, the less dissolves. The host lies 39 meV per atom above its competing phases, which set the chemical potentials. Its own atoms' are on average that much higher, and one element's may be several times that, which would shift the heats.", "Relaxing moves the nearest atoms: 10 Ru by 0.02 Å outwards on average; 2 Ta by 0.02 Å outwards on average. By the cell's stress and the host's bulk modulus, each atom of Pt would swell the crystal by 1.1 Å³, or 8% of a mean atom's volume. The Pt has next to no moment."]}, "run_times": {"this_property": ["Choice of a supercell: 2 s on 16 vCPUs (AMD EPYC).", "r²SCAN single point, 2 runs (8 atoms, 1,296 k-points): 54 to 67 s each on 4 vCPUs.", "r²SCAN single point, 9 runs: from 8 s (8 atoms, 1,296 k-points) to 3.8 min (48 atoms, 6×6×6 k-mesh) on 16 vCPUs (AMD EPYC), summing to 14 min.", "r²SCAN relaxation in a fixed cell, 8 runs (48 atoms, 3×3×3 k-mesh): from 28 s to 62 s (both of those: 4 steps) on 16 vCPUs (AMD EPYC), summing to 6.1 min.", "Together these used 5.6 vCPU-hours.", "Its runs, timed or not, include those on the perfect crystal, but not any shared ones behind its elements' energies and its competing phases."]}}